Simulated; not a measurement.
{"formula": "YAg2Sn3Se6", "space_group": "C2/m", "property": "plasma frequency and Fermi velocity", "method": {"name": "r²SCAN+rVV10", "program": "The DFT code and BoltzTraP2 26.3.1", "known_error": "In our tests on 28 metals, its plasma frequencies missed the measured ones by 13% in the median and were mostly too high, most of all in the magnets Fe and FeSn, at 1.7 and 2.6 times the measured."}, "notes": ["BoltzTraP2 interpolated the bands from 595 irreducible k-points. The sums over the Fermi surface are at 300 K, without spin–orbit coupling. The plasma frequency is Drude's, unscreened. All electrons are taken to have one mean free path λ, which isn't calculated. Correlations that make electrons heavier are left out."], "values": {"plasma_frequency_eV": 2.4, "rms_fermi_velocity_1e5_m_per_s": 4.1, "resistivity_times_mean_free_path_1e-16_ohm_m2": 39.2, "lowest_plasma_frequency_eV": 2.29, "highest_plasma_frequency_eV": 2.47, "resistivity_times_mean_free_path_along_best_axis_1e-16_ohm_m2": 37.2, "resistivity_times_mean_free_path_along_worst_axis_1e-16_ohm_m2": 42.9}, "structure": {"cell": {"a": 7.054, "b": 12.281, "c": 7.205, "beta": 108.93}, "sites": [["Ag", "4g", 0, 0.3301, 0], ["Y", "2a", 0, 0, 0], ["Sn", "2d", 0, 0.5, 0.5], ["Sn", "4h", 0, 0.1628, 0.5], ["Se", "4i", 0.2481, 0, 0.7544], ["Se", "8j", 0.2465, 0.1642, 0.2379]], "relaxed_in": "r²SCAN+rVV10", "starting_structure": "a calculated one from the Alexandria database"}, "ground_state": {"method": "r²SCAN+rVV10", "program": "dft", "energy_above_hull_meV_per_atom": 60, "magnetic_order": "none"}, "notes_on_the_results": {"notes": ["The plasma frequency is 2.47 eV at 11° from [10−1], 2.43 along b and 2.29 at 12° from [101], with a root mean square of 2.40. On their own k-mesh, these sums have 0.32 states per eV and atom at the Fermi level.", "The resistivity times λ is 37.2 × 10⁻¹⁶ Ω m² along b, 37.9 at 9° from c and 42.9 at 9° from the normal to the bc plane, with a harmonic mean of 39.2.", "The remaining notes are on the crystal's structure and ground state.", "The ground state's Fermi level lies about 0.7 eV below a gap of about 0.4 eV, with 1 hole between them for every 12 atoms."]}, "run_times": {"this_property": ["r²SCAN+rVV10 single point with band energies, 5 runs (12 atoms, 180 k-points): from 18 s (bands at 222 k-points) to 58 s (bands at 320 k-points) on 16 vCPUs, summing to 3.0 min.", "BoltzTraP2, band interpolation and Boltzmann transport, 3 runs (12 atoms, 3 bands): from 2 s (88 irreducible k-points) to 4 s (595 irreducible k-points) on 4 vCPUs, summing to 10 s.", "Together these used 48 vCPU-minutes."]}}